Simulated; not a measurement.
{"formula": "Ca4SnS5", "space_group": "I4", "property": "lattice thermal conductivity", "of": {"temperature_K": 300}, "method": {"name": "the phonons' Boltzmann equation with three-phonon, four-phonon and isotope scattering, and wave-like tunnelling between branches, on forces from r²SCAN", "program": "The DFT code, phono3py 4.13 and FourPhonon 1.3, with our own scripts for the force constants", "known_error": "In our test of r²SCAN near 300 K on 44 crystals that are bonded in three dimensions, it lay typically 13% above single crystals' measured values and 50% above polycrystals', and one in ten was off by a factor of 2."}, "notes": ["The crystal is taken as perfectly ordered, and any mixing of its elements on one kind of site, as in a solid solution, would usually lower the conductivity, and greatly if their masses differ widely.", "The conductivity is a mean over directions, for the perfect lattice as it is at 0 K, whether or not that survives to this temperature.", "The force constants were fitted to the forces in 142 randomly displaced supercells, with Born charges found by perturbation theory with r²SCAN.", "The strongest bonds set the cubic forces' share, which says little of a loosely held atom.", "The carriers' medians are weighted by the heat that each mode carries, and that of the free path needn't be the product of the other two. These medians follow whichever modes still carry the heat, so more scattering can raise them.", "Branches are counted from the lowest at each wavevector.", "The phonons' mesh has 882 wavevectors, and a listed mode's share of the heat is that of all its equivalent wavevectors together. The modes nearest Γ also stand for the longer waves that the mesh misses, so their shares, and those of the lowest frequencies, depend on the mesh.", "Tunnelling between branches is in the conductivity, and is left out of the shares of the heat and of the medians.", "An element's sites are numbered in the order in which the structure lists them.", "Wavevectors q are in the reciprocal axes of the conventional cell.", "The values leave out spin–orbit coupling.", "The remaining notes are on the crystal's structure and ground state.", "The gap in r²SCAN is typically 20 to 30% too narrow, by our tests."], "values": {"conductivity_W_per_m_K": 4.5, "conductivity_by_axis_W_per_m_K": {"a": 4.1, "b": 4.1, "c": 5.2}, "isotopically_pure_conductivity_W_per_m_K": 4.5, "conductivity_in_100_nm_grains_W_per_m_K": 3.3, "conductivity_by_axis_within_one_100_nm_grain_W_per_m_K": {"a": 2.9, "b": 2.9, "c": 4.0}, "frequency_below_which_heat_is_carried_in_100_nm_grains_cm-1": {"50%": 120, "90%": 230}, "percent_of_heat_by_the_lowest_three_branches_in_100_nm_grains": 35, "lattice_thermal_diffusivity_mm2_per_s": 2.7, "isochoric_heat_capacity_MJ_per_m3_K": 1.64, "heat_carriers": {"median_free_path_nm": 12, "median_speed_km_per_s": 2.7, "median_lifetime_ps": 5.0, "percent_of_heat_capacity_that_carries_half_the_heat": 2.1}, "frequency_below_which_heat_is_carried_cm-1": {"50%": 68, "90%": 204}, "percent_of_heat_by_frequency_cm-1": {"0 to 50": 41, "50 to 100": 15, "100 to 150": 21, "150 to 200": 12, "200 to 250": 5, "250 to 300": 5}, "percent_of_heat_by_branch": {"1": 31, "2": 13, "3": 9, "4": 4, "5": 4, "6": 5, "7 to 30": 34}, "modes_that_carry_the_most_heat": [{"branch": 1, "at": "q = (1/7, 0, 0)", "equivalent_wavevectors": 4, "frequency_cm-1": 16, "speed_km_per_s": 3.0, "lifetime_ps": 200, "percent_of_heat": 5.9}, {"branch": 1, "at": "q = (0, 0, 1/9)", "equivalent_wavevectors": 2, "frequency_cm-1": 19, "speed_km_per_s": 3.1, "lifetime_ps": 200, "percent_of_heat": 4.0}, {"branch": 1, "at": "q = (1/7, 1/7, 0)", "equivalent_wavevectors": 4, "frequency_cm-1": 22, "speed_km_per_s": 2.9, "lifetime_ps": 110, "percent_of_heat": 2.8}, {"branch": 2, "at": "q = (0, 0, 1/9)", "equivalent_wavevectors": 2, "frequency_cm-1": 19, "speed_km_per_s": 2.8, "lifetime_ps": 160, "percent_of_heat": 2.8}, {"branch": 1, "at": "q = (1/7, 0, 1/9)", "equivalent_wavevectors": 8, "frequency_cm-1": 26, "speed_km_per_s": 3.3, "lifetime_ps": 37, "percent_of_heat": 2.7}, {"branch": 3, "at": "q = (1/7, 0, 1/9)", "equivalent_wavevectors": 8, "frequency_cm-1": 47, "speed_km_per_s": 5.3, "lifetime_ps": 12, "percent_of_heat": 2.3}, {"branch": 2, "at": "q = (1/7, 0, 0)", "equivalent_wavevectors": 4, "frequency_cm-1": 18, "speed_km_per_s": 3.9, "lifetime_ps": 41, "percent_of_heat": 2.1}, {"branch": 3, "at": "q = (1/7, 1/7, 1/9)", "equivalent_wavevectors": 8, "frequency_cm-1": 54, "speed_km_per_s": 4.9, "lifetime_ps": 10, "percent_of_heat": 1.4}], "heat_capacity_weighted_anharmonic_linewidth_percent_of_frequency": 1.9, "cubic_forces_at_classical_thermal_displacements_percent_of_harmonic": 19, "four_phonon_percent_of_heat_carrying_phonons_scattering": 13, "tunnelling_percent_of_conductivity": 11}, "structure": {"cell": {"a": 9.07, "c": 5.732}, "sites": [["Ca", "8c", 0.1027, 0.3002, 0], ["Sn", "2a", 0, 0, 0.4941], ["S", "2a", 0, 0, 0.0238], ["S", "8c", 0.1028, 0.3054, 0.4988]], "relaxed_in": "r²SCAN", "starting_structure": "a calculated one from the Alexandria database"}, "ground_state": {"method": "r²SCAN", "program": "dft", "energy_above_hull_meV_per_atom": 32, "magnetic_order": "none"}, "notes_on_the_results": {"notes": ["The conductivity would be 16% higher without four-phonon scattering, and 1% lower in the relaxation-time approximation.", "Our own correction for the longest sound waves, which phono3py's mesh samples poorly, gives 10% of the conductivity.", "The grains' walls are taken to scatter every phonon. The conductivity in grains includes 0.48 W/(m K) of tunnelling, which was calculated again with the walls' scattering added to the modes' widths. The values by axis within one grain include tunnelling.", "Tunnelling isn't calculated again for the mean values without four-phonon scattering and with one isotope of each element, but is held at 0.47 W/(m K).", "By the fitted force constants, the lowest optical mode at Γ is 85 cm⁻¹, moving the atoms mostly perpendicular to c, with 66% of its kinetic energy on Sn, 18% on S (17% on S2) and 16% on Ca; and the lowest mode of the waves that double the cell, at q = (1/2, 1/2, 0), is 61 cm⁻¹, moving the atoms mostly along c, with 63% of its kinetic energy on Sn and 30% on S (25% on S1). A mode can be low because its atoms are heavy, so these shares needn't show which atom is held most loosely.", "A separate calculation of its harmonic spectrum, by frozen waves, found no imaginary mode at its own wavevectors."]}, "run_times": {"this_property": ["Drawing of randomly displaced supercells: 2 s on 4 vCPUs (AMD EPYC).", "r²SCAN single point, 110 runs: from 6 s (50 atoms, 6 k-points) to 46 s (50 atoms, 3×3×3 k-mesh) on 16 vCPUs, summing to 28 min.", "r²SCAN single point, 36 runs: from 18 s (30 atoms, 2×2×2 k-mesh) to 60 s (30 atoms, 12 k-points) on 4 vCPUs (Intel Xeon), summing to 20 min.", "r²SCAN DFPT permittivity and Born charges with their ground state (10 atoms, 81 k-points, 192-point k-mesh for the density and further k-points of its own for the field's response): 63 s on 16 vCPUs (Intel Xeon).", "phono3py and FourPhonon, phonon Boltzmann transport with three-phonon scattering and randomly sampled four-phonon processes, after a fit of force constants to given forces (10 atoms, 882 three-phonon q-points): 2.8 min on 16 vCPUs (AMD EPYC).", "Together these used 9.8 vCPU-hours."]}}